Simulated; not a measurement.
{"formula": "CuF3", "space_group": "P6_322", "property": "magnetic ordering temperature, exchange couplings and magnons", "method": {"name": "r²SCAN fit to collinear orders' energies, with a classical Monte Carlo", "program": "The DFT code and UppASD 6.0.2", "known_error": "Our tests had too few crystals with such spins to give its error."}, "notes": ["The couplings are from the energies of collinear orders, with the relaxed crystal held. 17 runs were made, in cells of up to 32 atoms. The k-meshes have 36 to 125 points.", "The Curie–Weiss temperature is much rougher than an ordering temperature, and can have the wrong sign where couplings compete.", "With the same couplings, quantum spins S would have mean-field and Curie–Weiss temperatures (S + 1)/S times as large as these classical ones.", "The remaining notes are on the crystal's structure and ground state.", "r²SCAN can choose the wrong magnetic order, or give one to a crystal that really has none."], "caution": "Some of these results are doubtful; see the notes after them.", "structure": {"cell": {"a": 4.673, "c": 4.417}, "sites": [["Cu", "2c", "1/3", "2/3", 0.25], ["F", "6g", 0.6551, 0, 0]], "relaxed_in": "r²SCAN", "starting_structure": "a guess, made by putting other elements into another crystal's structure, and relaxing or resizing it with learned potentials"}, "values": {"neel_temperature_K": null}, "ground_state": {"method": "r²SCAN", "program": "dft", "energy_above_hull_meV_per_atom": 21, "magnetic_order": "antiferromagnetic"}, "notes_on_the_results": {"notes": ["This fit gave KCuF₃ five times its measured temperature, so with spins on Cu none of the figures below is given as a value.", "They are fitted to E = −Σ J e·e over pairs of unit vectors, so a positive J favours parallel spins. There are 7 couplings, out to 7.2 Å, which take in those of longer bonds. The fit misses the energies by 0.31 meV per spin, where those energies span 200 meV per spin. The spins are Cu 2.0 μB, by the orders' net moments.", "The chief couplings in meV, each with the first atom's number of such neighbours and how their spins lie: Cu–Cu −32.7 (6 at 3.49 Å, opposed), −1.0 (2 at 4.42 Å, parallel), −0.16 (6 at 4.67 Å, parallel), −0.31 (6 at 5.83 Å, opposed), −1.4 (6 at 6.43 Å, parallel), −1.1 (6 at 6.43 Å, parallel), −0.25 (6 at 7.15 Å, opposed).", "All of one atom's couplings add up to: Cu +181 meV. In such a sum each counts as positive where it favours this order. In the model, parallel spins lie 200 meV per spin above this order, with the structure held.", "In the model this order is stable against every small turn, so no spiral, canting or other order lies lower.", "In a classical Monte Carlo (UppASD) it orders at 480 K, against 702 K in mean field. The Curie–Weiss temperature is −842 K for these classical spins.", "Magnons, by UppASD's linear spin-wave theory without anisotropy: their band is 187 meV wide, and long waves travel at 57 km/s.", "The remaining notes are on the crystal's structure and ground state.", "The crystal lies 21 meV per atom above another structure of this formula, one from our own calculations in space group R-3c.", "Without a U, the gap in r²SCAN of a compound with moments on an open d shell can be several times too narrow."]}, "run_times": {"this_property": ["r²SCAN single point, 12 runs (spin-polarised): from 7 s (8 atoms, 5×5×5 k-mesh) to 40 s (32 atoms, 50 k-points) on 4 vCPUs (AMD EPYC), summing to 3.8 min.", "r²SCAN single point, 5 runs (32 atoms, spin-polarised): from 8 s to 20 s (both of those: 36 k-points) on 16 vCPUs (AMD EPYC), summing to 65 s.", "UppASD, classical Heisenberg Monte Carlo temperature scan with the model's ground state and spin waves (2 spins and 38 couplings per cell, supercells of some thousands of spins): 22 s on 16 vCPUs (AMD EPYC).", "Together these used 38 vCPU-minutes."]}}